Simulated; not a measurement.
{"formula": "Mg2Ir5SnSi2", "space_group": "P4/mbm", "property": "relaxed structure and formation energy", "method": {"name": "r²SCAN", "program": "our DFT code", "known_error": "On alloys and other crystals with few anions or none in our tests, it missed measured formation enthalpies by 0.05 eV per atom and volumes by 1.5% on average. Its competing phases and elements may have used any of our builds. Put on one zero, their energies agreed within 0.13 meV per atom in nine of ten, but about one magnetic run in fifty ended in another state."}, "notes": ["A learned potential took the relaxation's first steps, and DFT finished it. No distortion of lower symmetry was looked for, except any that an order of spins or orbitals brings, so the crystal may be unstable against one.", "The values with spin–orbit coupling rest on a further run, with no atom moved. All the others leave it out. In our tests on six compounds, our DFT code and VASP differed by 0.01 eV per atom on average in the coupling's effect on the formation energy.", "The hull is built from a list of measured and predicted phases of these elements, in the same method. Most of those were relaxed by a learned potential and then loosely by DFT, which in a few left the potential's cell as it was.", "In our tests the cohesive energies of 22 transition metals missed by 0.4 eV per atom on average, and a compound carries its elements' errors in proportion.", "The states at the Fermi level are averaged over about 0.1 eV.", "A label such as Ir1 counts that element's sites, in the structure's order.", "Our list of phases has no other structure of this formula, so none was compared.", "r²SCAN puts grey tin, the reference for Sn, about 0.1 eV per atom too far below white tin, the metal (against the real difference in Mehl et al., arXiv:2010.07168). So a metal's formation energy can be about 0.1 eV too high for each Sn atom, as our fit to measured intermetallics also finds, with a wide scatter. That changes its energy above the hull only where elemental Sn is a competing phase."], "structure": {"cell": {"a": 9.451, "c": 3.461}, "sites": [["Mg", "4g", 0.1722, 0.6722, 0], ["Ir", "2c", 0, 0.5, 0.5], ["Ir", "8j", 0.074, 0.2109, 0.5], ["Sn", "2a", 0, 0, 0], ["Si", "4g", 0.3735, 0.8735, 0]], "relaxed_in": "r²SCAN", "before_relaxation": {"source": "a calculated one from the Alexandria database", "space_group": "P4/mbm", "cell": {"a": 9.537, "c": 3.486}, "sites": [["Mg", "4g", 0.1724, 0.6724, 0], ["Ir", "2c", 0, 0.5, 0.5], ["Ir", "8j", 0.0747, 0.2105, 0.5], ["Sn", "2a", 0, 0, 0], ["Si", "4g", 0.3739, 0.8739, 0]]}}, "values": {"formation_energy_eV_per_atom": -0.548, "energy_above_hull_meV_per_atom": 37, "cohesive_energy_eV_per_atom": 5.71, "band_gap_eV": 0.0, "states_at_fermi_level_per_eV_per_atom": 0.24, "unenhanced_sommerfeld_coefficient_mJ_per_K2_per_mol_of_atoms": 0.57, "density_g_per_cm3": 12.73, "volume_Å3_per_atom": 15.46, "magnetic_order": "none", "formation_energy_with_spin_orbit_eV_per_atom": -0.52, "band_gap_with_spin_orbit_eV": 0.0, "states_at_fermi_level_with_spin_orbit_per_eV_per_atom": 0.25, "dimensions_of_bonding": 3, "is_polar": false, "nearest_neighbours_Å": {"Ir–Si": 2.37, "Mg–Si": 2.69, "Ir–Sn": 2.73}, "neighbours": {"Mg": "3 Si (1 at 2.69 and 2 at 2.86 Å), 10 Ir (2 at 2.88, 4 at 2.98 and 4 at 3.10 Å) and 2 Mg at 3.46 Å", "Ir1": "4 Si at 2.42 Å, 4 Ir at 2.82 Å and 4 Mg at 2.88 Å", "Ir2": "2 Si at 2.37 Å (94° apart), 2 Sn at 2.73 Å, 4 Ir (1 at 2.82, 1 at 2.88 and 2 at 2.99 Å) and 4 Mg (2 at 2.98 and 2 at 3.10 Å)", "Sn": "8 Ir at 2.73 Å [cube]", "Si": "6 Ir (4 at 2.37 and 2 at 2.42 Å) and 3 Mg (1 at 2.69 and 2 at 2.86 Å)"}, "shortest_distances_of_other_pairs_Å": {"Si–Si": 3.38, "Sn–Sn": 3.46, "Mg–Sn": 3.5, "Sn–Si": 3.73}, "lowest_mixture_of_other_formulas": [{"formula": "Mg2Ir3Si", "space_group": "Cmmm", "share_of_atoms": 0.407, "formation_energy_eV_per_atom": -0.611, "structure_is_by_analogy": true}, {"formula": "MgIr4Si2", "space_group": "Pnma", "share_of_atoms": 0.35, "formation_energy_eV_per_atom": -0.646, "structure_is_by_analogy": true}, {"formula": "IrSn2", "space_group": "Fm-3m", "share_of_atoms": 0.15, "formation_energy_eV_per_atom": -0.298, "structure_is_from": "the Materials Project"}, {"formula": "Mg4Ir13Si9", "space_group": "Pmmn", "share_of_atoms": 0.093, "formation_energy_eV_per_atom": -0.713, "structure_is_by_analogy": true}], "energy_above_that_mixture_meV_per_atom": 37}, "notes_on_the_results": {"notes": ["The formation energy is relative to hcp Mg, fcc Ir, grey Sn and diamond Si.", "No lower state came from starting with parallel spins."]}, "run_times": {"relaxation_and_ground_state": ["The learned potential PET-MAD, first guess at the structure, which DFT may not use (20 atoms): 9 s on 4 vCPUs (AMD EPYC).", "Our DFT code, r²SCAN single point, 4 runs (20 atoms): from 16 s (108 k-points, light settings) to 48 s (108 k-points, spin-polarised, light settings) on 4 vCPUs (Intel Xeon), summing to 2.2 min.", "Our DFT code, r²SCAN single point (20 atoms, 288 k-points): 16 s on 16 vCPUs (Intel Xeon).", "Our DFT code, r²SCAN relaxation, 2 runs (20 atoms): 18 s (112 k-points, 4 steps) and 38 s (288 k-points, 5 steps) on 16 vCPUs (Intel Xeon).", "Our DFT code, r²SCAN single point with band energies (20 atoms, 144 k-points, bands at 102 k-points): 34 s on 16 vCPUs (Intel Xeon).", "Our DFT code, r²SCAN single point with density of states (20 atoms, 81 k-points, 648-point k-mesh for the density of states): 23 s on 16 vCPUs (Intel Xeon).", "Our DFT code, r²SCAN+SOC single point with density of states (20 atoms, 81 k-points, 648-point k-mesh for the density of states): 86 s on 16 vCPUs (Intel Xeon).", "Together these used 67 vCPU-minutes."]}}